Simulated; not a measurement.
{"step": "Ti(CH3)2Cp2* → Ti(cyclo[CCHCHCHCH])(CH3)2(Cp)* + H*", "abbreviations": {"Cp": "cyclopentadienyl, C5H5"}, "face": "C54-TiSi₂(131)", "about": "Part of a network of reactions for the thermal atomic layer deposition of TiSi2 on itself. The slab was cut from the crystal at rev-vdW-DF2's lattice (a = 4.805, b = 8.267, c = 8.541 Å), and is 7.5 Å thick, with its lowest 50% of atoms held and Si and Ti outermost. In rev-vdW-DF2 its surface energy is 10% above that of the lowest face that was tried, (111), at chemical potentials midway between those of the film's equilibria with its two neighbouring solids. In rev-vdW-DF2's tests of this slab with Cl, CO and an adatom, a finer k-mesh than the energies' moved an energy of adsorption by up to 0.01 eV (0.8%), a wider cell (where the site was the same) by 0.008 eV (0.5%), and more held layers by 0.01 eV (0.7%), where the percentages are of those energies' mean size. By rev-vdW-DF2's static energies this ending would take up more Si even at the film's Si-poor limit, so a lone fragment here binds to a face that would probably be partly covered. The film is taken to be this form of the crystal, though it may grow in another, or be amorphous.", "method": "Plane-wave PAW DFT in our DFT code. rev-vdW-DF2 made the structures and vibrations, from starts that learned potentials proposed, and r²SCAN+rVV10, optB88-vdW and RPBE are single points on those structures. optB88-vdW is close kin to rev-vdW-DF2, so their agreement shows little, and RPBE has no dispersion, so it binds large fragments too weakly. A star marks what is adsorbed. Each fragment is alone in its cell on a clean face, where a film that grows is crowded and rough. Energies are electronic, with no zero-point energy unless they say so. The slab is Ti40Si80, with its lowest 60 atoms held, in a cell of 1.84 nm² by 27.5 Å, with a dipole correction. Its k-mesh is 2×2 shifted for structures and 3×3 for energies, which are extrapolated from a Gaussian smearing of 0.2 eV. Each energy had a search for lower electronic states. rev-vdW-DF2's also tested for a magnet, and the other methods have spin only where it found one. Wavenumbers are with the slab held still, so by the reduced mass the stretch of a bond to one of its atoms is too low, by up to about half where that atom is much the lighter. Reactants and products are each at their lowest found, and apart, from runs that aren't among those timed here. For a metal complex that any cycle doses, a whole silane, H2, O2, O3 and N2O, that is only among the forms in which it lands from the gas. Free molecules and solids were relaxed in rev-vdW-DF2 too, in cells and meshes of their own, and each method has one cutoff for them and the slab. Atoms count as bonded within 1.22 times the sum of their covalent radii plus 0.1 Å, and hollows of different stacking aren't told apart.", "search": "The learned potential PET-MAD began 18 scans and 40 guesses with the bonds half made, and refined the lowest, which it also tried at 24 other places. Another learned potential climbed from 32 copies of the lowest tops. DFT tried 2 of the lowest paths, and a lower one may exist. Moves between sites and conformers are taken to be faster than the step. One calculator jumped between all these structures, which is the likely cause of any warning on its trajectory's energy.", "known_errors": ["Against 15 barriers of small molecules on Ru, Rh, Ir and NiAl, derived from measurements (three are those of functionals that match molecular beams, one of them RPBE), the mean absolute error was 0.41 eV (46% of the mean size) in rev-vdW-DF2, 0.50 (55%) in r²SCAN+rVV10, 0.35 (39%) in optB88-vdW and 0.16 (18%) in RPBE. On average rev-vdW-DF2 put the 7 from the gas 0.56 eV (77%) too low, the 5 splittings on the surface 0.29 eV (31%) too low and the 3 recombinations 0.28 eV (22%) too high. In rev-vdW-DF2, 29 differences between them of over 0.2 eV (0.87 on average) were 58% off, and 86% had the right sign. So rev-vdW-DF2 missed our pass mark (0.2 eV and 25%, with differences under 50% off and 85% right in sign). RPBE met it. Trends between faces are barely tested. No measured case had a halogen, a precursor or a large ligand, or was on Mo or a silicide.", "In all 26 whole reactions that were checked against tabulated enthalpies (of metal halides, carbonyls and RuO₄), all four methods put the way from the gaseous precursor to the film too far uphill, by a mean 1.6 to 1.9 eV a molecule (47% to 57% of the mean size). Their spread doesn't show this error, and how it's shared among the steps is unknown.", "A random 162 steps were searched again on PET-MAD alone, about three times as hard and from another seed. In rev-vdW-DF2 its top was over 0.1 eV lower (about 14% of a typical barrier) in 24, and that much higher in 11. Only 10 of the lower ones were converged saddles that lead to the products, and those were at most 0.5 eV lower.", "As a test of the program alone, VASP made r²SCAN+rVV10 single points on the same structures for 1099 steps of smaller fragments without spin. Its barriers differed from our DFT code's by a mean 0.004 eV (0.6% of their mean size), and by at most 0.03."], "outcome": "The top is a saddle that was converged on DFT's forces, with a negative curvature along its mode. DFT relaxations from its two sides gave the structures before and after it. Those could stop at 0.05 eV/Å, so either may be a shelf and no true minimum.", "top_above_the_reactants_eV": {"rev-vdW-DF2": 0.93, "r²SCAN+rVV10": 0.97, "optB88-vdW": 0.93, "RPBE": 1.07, "range": "0.14 eV, 14% of their mean size (0.04 eV without RPBE)"}, "top_above_the_free_molecule_eV": {"rev-vdW-DF2": -0.94, "r²SCAN+rVV10": -1.03, "optB88-vdW": -1.01, "RPBE": 0.63, "range": "1.66 eV, 184% of their mean size (0.09 eV without RPBE)", "signs": "differ, but only by RPBE's"}, "reaction_energy_eV": {"rev-vdW-DF2": -0.09, "r²SCAN+rVV10": 0.06, "optB88-vdW": -0.01, "RPBE": 0.65, "range": "0.74 eV, 365% of their mean size (0.15 eV without RPBE)", "signs": "differ"}, "rates": {"about": "By transition-state theory, at kT/h over the highest in free energy of the top and the two sides, with no tunnelling, diffusion or count of equivalent paths. Where two fragments meet, a constant is per site, and is to be multiplied by both coverages. The adsorbate's atoms vibrate harmonically on a rigid slab, with imaginary modes and those under 50 cm⁻¹ raised to that, which understates the entropy of what is loosely bound.", "°C": [200, 300, 400], "forward": {"rev-vdW-DF2_zero_point_change_to_the_top_eV": -0.18, "rev-vdW-DF2_prefactor_over_the_top_at_300_°C_per_s": "2.7e+12", "log10_rate_constant_per_s": {"rev-vdW-DF2": [4.3, 5.8, 6.8], "r²SCAN+rVV10": [3.9, 5.5, 6.6], "optB88-vdW": [4.3, 5.8, 6.8], "RPBE": [2.8, 4.5, 5.8], "range": [1.5, 1.3, 1.0], "range_without_RPBE": [0.4, 0.3, 0.2]}}, "backward": {"rev-vdW-DF2_zero_point_change_to_the_top_eV": -0.05, "rev-vdW-DF2_prefactor_over_the_top_at_300_°C_per_s": "3.9e+13", "log10_rate_constant_per_s": {"rev-vdW-DF2": [3.2, 5.1, 6.4], "r²SCAN+rVV10": [4.4, 6.1, 7.2], "optB88-vdW": [4.0, 5.8, 7.0], "RPBE": [9.6, 10.4, 10.9], "range": [6.4, 5.3, 4.5], "range_without_RPBE": [1.2, 1.0, 0.8]}}, "from_the_gas": {"about": "Of an ideal gas that is trapped at every collision, and then either leaves or takes this step, on 15 sites a nm².", "collisions_per_site_and_s_at_10_Pa": [5600.0, 5100.0, 4700.0], "log10_chance_per_collision": {"rev-vdW-DF2": [0.0, 0.0, 0.0], "r²SCAN+rVV10": [0.0, 0.0, 0.0], "optB88-vdW": [0.0, 0.0, 0.0], "RPBE": [-10.9, -9.9, -9.2], "range": [10.9, 9.9, 9.2], "range_without_RPBE": [0.0, 0.0, 0.0]}}}, "in_rev-vdW-DF2": {"apart": {"Ti(CH3)2Cp2*": "C to 1 Ti (×2)", "Ti(cyclo[CCHCHCHCH])(CH3)2(Cp)*": "Ti to 1 Si and 1 Ti; C to 1 Ti (×6); H to 1 Ti (×2)", "H*": "H to 2 Ti"}, "along_the_path": {"before": {"eV_against_the_top_on_the_structures_mesh": -0.59, "parting_C20–H21_Å": 1.11, "bonded": "C to 1 Ti (×2); H to 1 Ti (×2)"}, "top": {"eV_against_the_top_on_the_structures_mesh": 0.0, "parting_C20–H21_Å": 1.62, "bonded": "C to 1 Ti (×2); H to 1 Ti; H to 1 Si and 1 Ti"}, "after": {"eV_against_the_top_on_the_structures_mesh": -0.16, "parting_C20–H21_Å": 2.26, "bonded": "C to 1 Ti (×2); H to 1 Ti; H to 1 Si and 1 Ti"}}, "at_the_top": {"bonds_to_the_slab_Å": {"C6–Ti(s)": [2.4], "H9–Ti(s)": [2.12], "C20–Ti(s)": [2.21], "H21–Si(s)": [1.79], "H21–Ti(s)": [1.92]}, "own_bonds_Å": {"Ti1–C2": 2.17, "Ti1–C6": 2.22, "Ti1–C10": 2.36, "Ti1–C12": 2.4, "C10–C12": 1.42, "Ti1–C14": 2.43, "C12–C14": 1.42, "Ti1–C16": 2.42, "C14–C16": 1.42, "Ti1–C18": 2.37, "C10–C18": 1.42, "C16–C18": 1.42, "Ti1–C20": 2.48, "Ti1–C22": 2.43, "C20–C22": 1.43, "Ti1–C24": 2.39, "C22–C24": 1.42, "Ti1–C26": 2.39, "C24–C26": 1.42, "Ti1–C28": 2.39, "C20–C28": 1.44, "C26–C28": 1.41}, "bader_charge_e": -0.66, "bader_charges_e": {"Ti1": 1.71, "C2": -0.35, "C6": -0.54, "C10": -0.15, "C12": -0.11, "C14": -0.11, "C16": -0.12, "C18": -0.15, "C20": -0.44, "C22": -0.14, "C24": -0.15, "C26": -0.11, "C28": -0.14}, "work_function_eV": {"clean": 4.37, "with_it": 3.94}, "d_band_centre_of_the_bonded_atoms_when_clean_eV": 0.95, "largest_move_of_a_slab_atom_Å": 0.17, "wavenumbers_cm-1": "835i 40 45 58 75 81 100 129 166 195 208 221 232 241 251 262 282 295 305 330 342 408 451 470 548 587 591 595 597 684 706 729 782 803 809 818 822 827 831 833 835 839 855 876 899 906 916 1009 1014 1016 1034 1053 1058 1061 1121 1122 1133 1165 1176 1251 1283 1287 1345 1362 1367 1370 1394 1399 1407 1409 1432 1434 2725 2920 2960 2998 3013 3029 3096 3103 3111 3125 3129 3141 3147 3154 3160", "structure_Å": "Ti1 0.00 0.00 3.83; C2 1.09 -1.22 5.26; H3 0.54 -2.14 5.47; H4 2.07 -1.48 4.83; H5 1.27 -0.71 6.22; C6 0.24 -1.60 2.32; H7 1.33 -1.78 2.22; H8 -0.34 -2.50 2.58; H9 -0.21 -1.00 1.49; C10 -1.81 0.95 5.02; H11 -1.67 1.90 5.52; C12 -1.61 -0.33 5.58; H13 -1.26 -0.54 6.59; C14 -1.90 -1.30 4.59; H15 -1.80 -2.38 4.71; C16 -2.30 -0.62 3.42; H17 -2.58 -1.08 2.47; C18 -2.24 0.77 3.67; H19 -2.49 1.55 2.96; C20 0.93 1.57 2.15; H21 -0.27 1.30 1.10; C22 0.34 2.32 3.22; H23 -0.51 2.99 3.11; C24 1.05 2.06 4.42; H25 0.85 2.50 5.40; C26 2.08 1.13 4.13; H27 2.81 0.75 4.83; C28 1.98 0.80 2.76; H29 2.64 0.11 2.24; Ti(s) 0.36 -2.49 0.08; Ti(s) 1.04 2.24 0.05; Si(s) -1.64 1.44 -0.03"}}, "notes": ["Ti(CH3)2Cp2* is taken as it lands from the gas, with no full bond from its Ti to the slab. A form with one may be much lower, and may be the one in which it lands on another face.", "Whatever has over nine atoms other than H is in a wider cell than the rest. Each energy is taken against its own cell's clean slab."], "doubts": ["Some of these results are doubtful; see the notes after them."], "notes_on_the_results": {"doubts": ["Ti(cyclo[CCHCHCHCH])(CH3)2(Cp)* has a ring that lies on the slab, and holds its Ti by only one carbon, so it's well on the way to splitting."]}, "run_times": ["a search for a fragment's poses with the learned potential PET-MAD (149 atoms): 2,437 s on 16 vCPUs (Intel Xeon).", "a search for a step's saddles with the learned potential PET-MAD (149 atoms): 1,681 s on 16 vCPUs (Intel Xeon).", "rev-vdW-DF2 search for a saddle and its ends in our DFT code, with the learned potential PET-MAD choosing the steps (149 atoms): 1,473 s on 16 vCPUs (AMD EPYC).", "rev-vdW-DF2 relaxation of a slab in our DFT code (120 atoms): 102 s on 16 vCPUs (AMD EPYC).", "rev-vdW-DF2 single point on a slab in our DFT code, with a search for lower electronic states, 3 runs (120 to 149 atoms): 76 to 1,341 s each on 16 vCPUs (AMD EPYC, Intel Xeon).", "r²SCAN+rVV10 single point on a slab in our DFT code, with a search for lower electronic states, 2 runs (120 to 149 atoms): 217 to 849 s each on 16 vCPUs (AMD EPYC, Intel Xeon).", "optB88-vdW single point on a slab in our DFT code, with a search for lower electronic states, 2 runs (120 to 149 atoms): 105 to 125 s each on 16 vCPUs (AMD EPYC).", "RPBE single point on a slab in our DFT code, with a search for lower electronic states, 2 runs (120 to 149 atoms): 221 to 256 s each on 16 vCPUs (Intel Xeon).", "searches for saddles and their ends with a learned potential, and not DFT (149 atoms): 29 s on one shared H100.", "rev-vdW-DF2 force constants of an adsorbate by finite differences in our DFT code, 5 runs (149 atoms): 1,143 to 1,574 s each on 16 vCPUs (AMD EPYC, Intel Xeon)."]}